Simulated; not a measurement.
{"material": "amorphous BeHfO₃ on InGaAs₂", "family": "amorphous insulators on silicon, germanium and other cubic channels", "design": {"channel": "InGaAs2", "host": "Hf", "guest": "Be", "share": 0.5, "nitrogen": 0}, "what": "one cell of amorphous BeHfO₃", "formula": "Be23Hf23O69", "method": "Quenched from the melt with the learned potential PET-MAD, which also gave the vibrations, and relaxed with its cell in r²SCAN (our DFT code). The gap with vibrations is from one snapshot, so its difference from the gap at rest is noisy. A gap is at Γ. It passes over one filled level for every 20 anions, and up to as many empty ones that are spread over fewer than ten atoms. The optical permittivity is from r²SCAN in VASP.", "check_against_measurements": {"summary": "This method failed its check, against internal photoemission from one group on 12 channels and photoemission from seven groups on silicon. Between channels, a change in the insulator's conduction edge over the channel's valence edge was 0.68 eV off (root mean square), where 0.5 was allowed and predicting no change gives 0.70. A change of insulator was 0.69 eV off for electrons, against 0.64, and 0.87 for holes, against 0.92. Without silica, both were about twice as far off as predicting no change. Against internal photoemission, the conduction edges of insulators other than silica lay 0.5 eV too low on silicon, on average, and 0.5 eV too high on germanium. Barriers for holes were 0.7 eV too high on average, and Al₂O₃'s and HfO₂'s on silicon 0.9 to 2.3 eV too high. Nine of the alloy channels weren't compared, SiGe among them. The channel's gap, which the barrier for electrons subtracts, is unchecked, as are the density, the permittivity and the bonds.", "properties": {}}, "caveats": ["By our own rule, a cell is partly crystallised if its cations' strongest Bragg peak is over half a perfect crystal's. Glassy ones have 0.15 to 0.4 of it, and some lie between.", "The hybrid's gaps of these glasses can miss those of real films by about 2 eV either way. Silica's is 9.9 eV against a measured 8.9 (Afanas'ev and Stesmans, 2000)."], "quench_ps": 14.7, "partly_crystallised": false, "density_g_cm3": 6.843, "optical_permittivity_zz": 3.527, "gap_ev": {"r2scan": 4.85, "hse06": 5.979, "dielectric_dependent_pbe0": 7.061, "dielectric_dependent_pbe0_with_vibrations": 6.503}, "cations": {"Be": {"anions_around": 3.826, "median_bond_angstrom": 1.612}, "Hf": {"anions_around": 6.435, "median_bond_angstrom": 2.112}}, "largest_force_left_ev_angstrom": 0.029, "structure_from_learned_potential": {"lattice_angstrom": [[10.96, 0.0, 0.0], [0.0, 10.96, 0.0], [0.0, 0.0, 10.96]], "sites_fractional": [["Hf", 0.1439, 0.253, 0.4402], ["Be", 0.5783, 0.8892, 0.6278], ["Be", 0.8106, 0.3908, 0.1326], ["Be", 0.2625, 0.7576, 0.6239], ["Hf", 0.8448, 0.3093, 0.4064], ["O", 0.5529, 0.5821, 0.4253], ["O", 0.7081, 0.1177, 0.0558], ["O", 0.0209, 0.9752, 0.6262], ["Hf", 0.5277, 0.121, 0.0509], ["Hf", 0.204, 0.7444, 0.8996], ["O", 0.5265, 0.5882, 0.1198], ["O", 0.5698, 0.305, 0.5821], ["Be", 0.5913, 0.679, 0.022], ["O", 0.6937, 0.3485, 0.8185], ["O", 0.5954, 0.1408, 0.7478], ["O", 0.9544, 0.8591, 0.1656], ["O", 0.8177, 0.9725, 0.29], ["O", 0.2935, 0.6653, 0.0403], ["O", 0.5015, 0.2974, 0.0074], ["Be", 0.0025, 0.1061, 0.6942], ["O", 0.4758, 0.976, 0.673], ["Hf", 0.8685, 0.8957, 0.7473], ["Be", 0.2809, 0.7912, 0.1208], ["Be", 0.3441, 0.9547, 0.7443], ["O", 0.521, 0.9946, 0.9265], ["O", 0.4054, 0.8604, 0.1061], ["Hf", 0.0054, 0.396, 0.6789], ["O", 0.8068, 0.723, 0.3328], ["O", 0.9039, 0.2864, 0.7787], ["Be", 0.9855, 0.8707, 0.5322], ["O", 0.963, 0.5835, 0.6513], ["Hf", 0.5551, 0.4325, 0.8904], ["Be", 0.2445, 0.167, 0.123], ["O", 0.5608, 0.7666, 0.2807], ["O", 0.528, 0.7582, 0.9207], ["O", 0.3462, 0.3119, 0.6982], ["O", 0.9167, 0.0863, 0.1051], ["Hf", 0.8528, 0.6305, 0.9926], ["O", 0.0603, 0.8508, 0.8144], ["Hf", 0.7735, 0.9461, 0.1031], ["O", 0.3264, 0.8726, 0.8689], ["Be", 0.8553, 0.5981, 0.7464], ["O", 0.8173, 0.7209, 0.8218], ["Be", 0.8907, 0.8353, 0.3015], ["Hf", 0.6649, 0.0315, 0.3852], ["O", 0.313, 0.7151, 0.4909], ["O", 0.2588, 0.2448, 0.9957], ["O", 0.8413, 0.3234, 0.0165], ["O", 0.7959, 0.2909, 0.232], ["Hf", 0.3532, 0.0849, 0.3385], ["Be", 0.1213, 0.8882, 0.6805], ["O", 0.6572, 0.5778, 0.9248], ["O", 0.2018, 0.4184, 0.3696], ["O", 0.1821, 0.764, 0.2335], ["O", 0.8662, 0.8044, 0.578], ["O", 0.6729, 0.8928, 0.7445], ["Be", 0.4406, 0.8698, 0.9613], ["Hf", 0.7437, 0.2242, 0.6856], ["O", 0.7587, 0.1623, 0.478], ["O", 0.107, 0.7706, 0.5754], ["O", 0.0219, 0.6716, 0.0274], ["O", 0.3827, 0.1117, 0.1596], ["O", 0.2633, 0.6679, 0.7397], ["O", 0.0051, 0.3833, 0.4802], ["O", 0.7364, 0.5996, 0.644], ["Hf", 0.0397, 0.9914, 0.9784], ["O", 0.1706, 0.5075, 0.5876], ["O", 0.5125, 0.5189, 0.7189], ["Be", 0.4919, 0.8747, 0.2138], ["Hf", 0.8609, 0.6372, 0.4878], ["Be", 0.8227, 0.2011, 0.0885], ["O", 0.0858, 0.2222, 0.6326], ["O", 0.7598, 0.4956, 0.3976], ["O", 0.5914, 0.9896, 0.2064], ["O", 0.7917, 0.5291, 0.1401], ["O", 0.7198, 0.7531, 0.083], ["O", 0.1347, 0.0721, 0.1228], ["Be", 0.0682, 0.7706, 0.1249], ["Hf", 0.303, 0.4865, 0.7299], ["Be", 0.0821, 0.6284, 0.5791], ["Hf", 0.0173, 0.0332, 0.2623], ["O", 0.3029, 0.18, 0.495], ["O", 0.8834, 0.5046, 0.8557], ["O", 0.0033, 0.8765, 0.3886], ["Hf", 0.1962, 0.8295, 0.3971], ["O", 0.6204, 0.8961, 0.4889], ["O", 0.1467, 0.4048, 0.8003], ["O", 0.3821, 0.8979, 0.3539], ["O", 0.0713, 0.103, 0.8393], ["O", 0.5095, 0.1165, 0.4306], ["O", 0.2584, 0.8981, 0.6472], ["O", 0.8647, 0.9324, 0.938], ["Be", 0.5704, 0.0062, 0.7894], ["Be", 0.2629, 0.3767, 0.2504], ["Be", 0.3497, 0.3591, 0.0205], ["Hf", 0.6243, 0.7054, 0.7774], ["O", 0.3245, 0.0994, 0.7634], ["O", 0.1786, 0.0171, 0.3663], ["O", 0.235, 0.233, 0.2633], ["O", 0.0327, 0.6126, 0.4323], ["O", 0.368, 0.4586, 0.9058], ["O", 0.5253, 0.7496, 0.6304], ["O", 0.7976, 0.3751, 0.5839], ["Be", 0.8356, 0.3656, 0.8805], ["Be", 0.38, 0.5646, 0.0997], ["O", 0.988, 0.1844, 0.3609], ["O", 0.3293, 0.436, 0.1434], ["Be", 0.1137, 0.4936, 0.4476], ["Hf", 0.6654, 0.6175, 0.2553], ["Hf", 0.4446, 0.1671, 0.6253], ["Hf", 0.4861, 0.7563, 0.4496], ["Hf", 0.211, 0.224, 0.8188], ["Hf", 0.6262, 0.4734, 0.5629], ["O", 0.1559, 0.859, 0.0386], ["O", 0.8501, 0.076, 0.712]]}, "structure_after_r2scan": {"lattice_angstrom": [[10.953, -0.063, 0.008], [-0.063, 11.144, 0.292], [0.008, 0.292, 10.777]], "sites_fractional": [["Hf", 0.1418, 0.2548, 0.4346], ["Be", 0.5808, 0.8964, 0.6252], ["Be", 0.7819, 0.3797, 0.142], ["Be", 0.2628, 0.7561, 0.6271], ["Hf", 0.8417, 0.3102, 0.4104], ["O", 0.5558, 0.5922, 0.4337], ["O", 0.7094, 0.1058, 0.0274], ["O", 0.022, 0.9718, 0.6237], ["Hf", 0.5261, 0.1147, 0.0433], ["Hf", 0.2054, 0.7395, 0.9025], ["O", 0.523, 0.5925, 0.1327], ["O", 0.5744, 0.3071, 0.5754], ["Be", 0.5874, 0.674, 0.0246], ["O", 0.6933, 0.3554, 0.8087], ["O", 0.5972, 0.1414, 0.7518], ["O", 0.9583, 0.8672, 0.1649], ["O", 0.8175, 0.9759, 0.2878], ["O", 0.2936, 0.6639, 0.0501], ["O", 0.5028, 0.2926, 0.0024], ["Be", 0.0093, 0.0993, 0.6937], ["O", 0.4792, 0.9812, 0.6689], ["Hf", 0.8717, 0.8948, 0.7481], ["Be", 0.2807, 0.79, 0.1247], ["Be", 0.3453, 0.9542, 0.7393], ["O", 0.5178, 0.9897, 0.9242], ["O", 0.4041, 0.8612, 0.1068], ["Hf", 0.0053, 0.3912, 0.6742], ["O", 0.8088, 0.7295, 0.3325], ["O", 0.905, 0.2898, 0.7924], ["Be", 0.9866, 0.8678, 0.5333], ["O", 0.9663, 0.5777, 0.6563], ["Hf", 0.5539, 0.4312, 0.8831], ["Be", 0.2446, 0.1655, 0.1187], ["O", 0.5636, 0.7754, 0.2804], ["O", 0.5296, 0.7584, 0.9216], ["O", 0.351, 0.3123, 0.6975], ["O", 0.9166, 0.0868, 0.0937], ["Hf", 0.8507, 0.6262, 0.0036], ["O", 0.0621, 0.8442, 0.8153], ["Hf", 0.7724, 0.9416, 0.1], ["O", 0.3281, 0.8659, 0.8653], ["Be", 0.8578, 0.5969, 0.7534], ["O", 0.8198, 0.7194, 0.8246], ["Be", 0.8917, 0.8423, 0.3029], ["Hf", 0.6682, 0.0472, 0.381], ["O", 0.3163, 0.7185, 0.4955], ["O", 0.2607, 0.2447, 0.9905], ["O", 0.8227, 0.3202, 0.0247], ["O", 0.7537, 0.2957, 0.2563], ["Hf", 0.3516, 0.0896, 0.3396], ["Be", 0.123, 0.8851, 0.6805], ["O", 0.6488, 0.5749, 0.929], ["O", 0.2008, 0.4196, 0.3601], ["O", 0.1831, 0.7655, 0.2417], ["O", 0.8669, 0.803, 0.5812], ["O", 0.6761, 0.8967, 0.7439], ["Be", 0.4407, 0.8662, 0.9609], ["Hf", 0.7502, 0.2205, 0.693], ["O", 0.7623, 0.1601, 0.4913], ["O", 0.1068, 0.7682, 0.5755], ["O", 0.0163, 0.6716, 0.0459], ["O", 0.381, 0.111, 0.157], ["O", 0.2596, 0.662, 0.7439], ["O", 0.0084, 0.3845, 0.4737], ["O", 0.7392, 0.5967, 0.6528], ["Hf", 0.0425, 0.9818, 0.982], ["O", 0.1729, 0.5087, 0.5798], ["O", 0.5072, 0.5173, 0.71], ["Be", 0.4898, 0.8818, 0.2151], ["Hf", 0.8627, 0.6406, 0.4906], ["Be", 0.8234, 0.1846, 0.0471], ["O", 0.082, 0.2198, 0.6303], ["O", 0.7605, 0.5046, 0.407], ["O", 0.5917, 0.9973, 0.2009], ["O", 0.7815, 0.5196, 0.1481], ["O", 0.7194, 0.747, 0.0857], ["O", 0.1363, 0.0685, 0.12], ["Be", 0.0688, 0.7706, 0.1343], ["Hf", 0.304, 0.4854, 0.7231], ["Be", 0.0842, 0.6256, 0.5757], ["Hf", 0.015, 0.0405, 0.2625], ["O", 0.3022, 0.1852, 0.4933], ["O", 0.8798, 0.5068, 0.8706], ["O", 0.0036, 0.8804, 0.3888], ["Hf", 0.1983, 0.8353, 0.4008], ["O", 0.6228, 0.9077, 0.484], ["O", 0.1484, 0.3961, 0.7943], ["O", 0.3834, 0.9054, 0.3541], ["O", 0.078, 0.0934, 0.8373], ["O", 0.5104, 0.1228, 0.4263], ["O", 0.2597, 0.8958, 0.6425], ["O", 0.8664, 0.9248, 0.9384], ["Be", 0.5708, 0.0057, 0.7875], ["Be", 0.2616, 0.3746, 0.2437], ["Be", 0.3507, 0.3578, 0.016], ["Hf", 0.6295, 0.7101, 0.7799], ["O", 0.3244, 0.0959, 0.7588], ["O", 0.1766, 0.0219, 0.3693], ["O", 0.2319, 0.2338, 0.2569], ["O", 0.032, 0.6139, 0.4307], ["O", 0.3677, 0.4582, 0.9015], ["O", 0.5293, 0.7586, 0.6333], ["O", 0.8072, 0.3715, 0.5879], ["Be", 0.8313, 0.3713, 0.8844], ["Be", 0.3811, 0.5637, 0.106], ["O", 0.9838, 0.1913, 0.3528], ["O", 0.3342, 0.4315, 0.1377], ["Be", 0.1139, 0.4947, 0.4397], ["Hf", 0.6643, 0.6235, 0.2602], ["Hf", 0.4475, 0.1728, 0.621], ["Hf", 0.4893, 0.7627, 0.4512], ["Hf", 0.2137, 0.2195, 0.8133], ["Hf", 0.6319, 0.4737, 0.5674], ["O", 0.16, 0.853, 0.0399], ["O", 0.8605, 0.0777, 0.7196]]}, "run_times": ["r²SCAN and HSE06 on the channel's crystal in our DFT code (8 atoms): 279 s on 16 vCPUs (AMD EPYC).", "melt, quench and vibrations of the glass with PET-MAD, 6 runs (115 atoms): 3,082 to 3,896 s each on 4 vCPUs (AMD EPYC).", "r²SCAN relaxation of the glass in our DFT code, 6 runs (115 atoms): 161 to 520 s each on 16 vCPUs (AMD EPYC, Intel Xeon).", "levels of the glass in our DFT code, once with HSE06 and twice with dielectric-dependent PBE0, 6 runs (115 atoms): 367 to 739 s each on 16 vCPUs (AMD EPYC, Intel Xeon).", "melt and quench of the insulator on the channel with PET-MAD, 10 runs (260 atoms): 1,056 to 2,362 s each on 16 vCPUs (AMD EPYC).", "r²SCAN relaxation of the stack in our DFT code, 10 runs (260 atoms): 331 to 962 s each on 16 vCPUs (AMD EPYC, Intel Xeon)."]}